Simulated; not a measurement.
{"formula": "CrRh6Ir", "space_group": "P4/mmm", "property": "magnetic ground state among collinear orders", "method": {"name": "r²SCAN", "program": "dft", "known_error": "On metals of V to Ni other than oxides and halides in our tests, it told rightly whether a magnet has a net moment or is an antiferromagnet in 82 of 96, made strong magnets' net moments 14% too large on average, and gave moments to 13 of 22 that have no magnetic order. Its competing phases and elements may have used any of our builds. Put on one zero, their energies agreed within 0.13 meV per atom in nine of ten, but about one magnetic run in fifty ended in another state."}, "notes": ["The moments are spins alone, and a site's is that within a sphere whose radius is about 0.4 of its atom's shortest bond.", "A label such as Rh1 counts that element's sites, in the structure's order.", "The values with spin–orbit coupling rest on a further run, with no atom moved and the spins started along c. All the others leave it out.", "r²SCAN puts the magnetic metals Cr, Fe and Co too low in energy beside many of their compounds, so one that has been made can seem unstable, most of all where that element is among its competing phases.", "Plain r²SCAN's moments in the antiferromagnetic metals that we tested were about right where the measured ones are large, but 1 to 2 μB too high where those are about 2 μB or less. Plain r²SCAN also gives moments, small or large, to many metals that have no magnetic order."], "caution": "Some of these results are doubtful; see the notes after them.", "structure": {"cell": {"a": 5.369, "c": 3.808}, "sites": [["Cr", "1a", 0, 0, 0], ["Rh", "2f", 0, 0.5, 0], ["Rh", "4k", 0.2501, 0.2501, 0.5], ["Ir", "1c", 0.5, 0.5, 0]], "relaxed_in": "r²SCAN", "starting_structure": "a calculated one from the Alexandria database"}, "values": {"magnetic_order": "antiferromagnetic", "kind_of_order_is_decided_in_this_method": true, "net_moment_μB_per_formula_unit": 0.0, "site_moments_μB": {"Cr": [2.78, -2.78], "Rh1": [0.14, -0.14, 0.0], "Rh2": [0.22, -0.22]}, "with_spin_orbit": {"sizes_of_spin_moments_μB": {"Cr": 2.77, "Rh": {"from": 0.0, "to": 0.22}}}, "without_it_on_the_same_k_points": {"sizes_of_spin_moments_μB": {"Cr": 2.79, "Rh": {"from": 0.0, "to": 0.23}}}, "list_of_orders": [{"order": "the ground state's order (spins opposed in none of the Cr–Cr pairs at 3.81 Å and half at 5.37 Å)", "energy_meV_per_magnetic_atom": -36}, {"order": "spins opposed in all of the Cr–Cr pairs at 3.81 Å and none at 5.37 Å", "energy_meV_per_magnetic_atom": -25}, {"order": "spins opposed in all of the Cr–Cr pairs at 3.81 Å and half at 5.37 Å", "energy_meV_per_magnetic_atom": -2.1}, {"order": "parallel spins", "energy_meV_per_magnetic_atom": 0}]}, "ground_state": {"method": "r²SCAN", "program": "dft", "energy_above_hull_meV_per_atom": 24}, "notes_on_the_results": {"notes": ["By their coarse meshes of k-points, the list's energies can be several meV off.", "Spins are parallel out to 3.81 Å, and opposed in half of the Cr–Cr pairs at 5.37 Å and in half at 6.58 Å. The spins form alternating (100) layers, 5.4 Å apart.", "This is the lowest state found from seven collinear starts. The list's distances and energies, per Cr, are from rougher runs with fewer k-points, on the structure relaxed from parallel spins. With the two compared states relaxed and with the full k-points, this state lies 43 meV per Cr below parallel spins. The list leaves out further states, from +95 up."]}}